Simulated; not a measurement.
{"formula": "La2Al2Sn", "space_group": "Cmcm", "property": "electric field gradients and quadrupole couplings", "method": {"name": "r²SCAN", "program": "dft", "known_error": "In our tests on 74 crystals, none a known magnet or with a U, 83 quadrupole couplings lay typically 10% from the measured ones, but small ones can be far off, and in four salts with nearly degenerate d orbitals Fe's Mössbauer splittings were mostly 1.6 to 3 times too large."}, "notes": ["The gradients are for atoms at rest. Vzz is the tensor's principal value of largest size. A coupling is the size of eQVzz/h, for the isotope's tabulated quadrupole moment Q (Stone, IAEA, INDC(NDS)-0833, 2021). A site's number counts its element's sites in the structure's order.", "Spin–orbit coupling is left out, which can move the gradients at and beside Sn. In our tests it moved some heavy elements' by next to nothing, and Bi's in Bi₂Se₃ by over half.", "The gradients are those of the magnetic state, whose order, uneven filling of the orbitals or slight distortion can give a site a gradient or an asymmetry that the structure's symmetry forbids. Where it makes a site's atoms differ, the largest is given. An NQR line leaves out the hyperfine field of that order, which would split it.", "The remaining notes are on the crystal's structure and ground state.", "r²SCAN can give a metal moments that are too large, or that the real one lacks, and can choose the wrong order."], "caution": "Some of these results are doubtful; see the notes after them.", "structure": {"cell": {"a": 4.445, "b": 27.648, "c": 4.58}, "sites": [["La", "4c", 0, 0.07, 0.25], ["La", "4c", 0, 0.7037, 0.25], ["Al", "4c", 0, 0.3859, 0.25], ["Al", "4c", 0, 0.4778, 0.25], ["Sn", "4c", 0, 0.8283, 0.25]], "relaxed_in": "r²SCAN", "starting_structure": "a calculated one, made by putting other elements into a structure from the Materials Project or the Crystallography Open Database and relaxing it with the learned potential PET-OMat"}, "values": {"sites": {"La1": {"Vzz_1e21_V_per_m2": -2.7, "asymmetry": 0.02, "isotope": "139La", "quadrupole_coupling_size_MHz": 13.5, "highest_NQR_line_MHz": 2.88}, "La2": {"Vzz_1e21_V_per_m2": -1.78, "asymmetry": 0.15, "isotope": "139La", "quadrupole_coupling_size_MHz": 8.88, "highest_NQR_line_MHz": 1.9}, "Al1": {"Vzz_1e21_V_per_m2": 1.35, "asymmetry": 0.17, "Vzz_axis": "along a", "isotope": "27Al", "quadrupole_coupling_size_MHz": 4.8, "highest_NQR_line_MHz": 1.43}, "Al2": {"Vzz_1e21_V_per_m2": 0.38, "asymmetry": 0.62, "Vzz_axis": "along a", "isotope": "27Al", "quadrupole_coupling_size_MHz": 1.35, "highest_NQR_line_MHz": 0.381}, "Sn": {"Vzz_1e21_V_per_m2": -6.65, "asymmetry": 0.22}}}, "ground_state": {"method": "r²SCAN", "program": "dft", "energy_above_hull_meV_per_atom": 3, "magnetic_order": "antiferromagnetic", "kind_of_order_is_decided_in_this_method": false}, "notes_on_the_results": {"notes": ["By Löwdin's projections, Al1's p orbital along the axis of Vzz holds 0.68 electrons, and the two across it 0.81 each on average; Al2's p orbital along the axis of Vzz holds 0.85 electrons, and the two across it 0.77 each on average. These counts move charge from anions to cations, so they compare only between sites with like neighbours, and to about 0.03 electron. In our tests an imbalance of under 0.2 electron followed the gradient poorly.", "At La1, La2 and Sn, a coarser mesh of k-points may change the gradient by up to a quarter, or by 0.04 × 10²¹ V/m² where it is small.", "The remaining notes are on the crystal's structure and ground state.", "The magnetic order is undecided, since the lowest states are too close to rank with confidence."]}, "run_times": {"this_property": ["r²SCAN single point with electric field gradients, 2 runs (20 atoms, spin-polarised): 2.9 min (162 k-points) and 3.0 min (336 k-points) on 16 vCPUs (AMD EPYC).", "r²SCAN single point (20 atoms, 216 k-points, spin-polarised): 3.7 min on 16 vCPUs (AMD EPYC).", "Together these used 2.5 vCPU-hours."]}}